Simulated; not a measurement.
{"formula": "CsTmP4O12·6H2O", "space_group": "C2/c", "property": "orbital make-up of the electronic states", "method": {"name": "r²SCAN, with Löwdin's projections of the states", "program": "our DFT code", "known_error": "In our tests on 61 crystals, our DFT code and VASP agreed within 0.05 eV on a centre and 1 point on a share nine times in ten, but another choice of orbitals often changes a share by 10 to 60% of itself, and typically moves a centre by 0.1 eV, or by 0.3 for an early metal's d and 0.7 for a metal's p."}, "notes": ["Our DFT code projects the states on free atoms' orbitals, made orthogonal by Löwdin's method, and our own script averages over energy, so counts and shares are approximate.", "A shell's centre is the mean energy of the middle 80% of its filled states, over all its element's atoms, and its marks are the means around their 10% and 90% points. Its count includes its share of the bonds, so a formally empty shell has one too.", "What a shell has below the lowest energy that is counted, as in the 2s bands of N, O and F, is left out, so its count can be short.", "Energies are from the valence-band top, and states are counted down to −12 eV, or −17 for Cs 5p. A shell may have gaps between its marks, so its centre is a mean and needn't be a level. Weight in a distant band can pull a mark far out, and the centre too.", "The shares of the highest filled and the lowest empty state are means over any states that are degenerate with them. Those within 0.3 eV can differ, since a flatter band nearby can outweigh that state.", "The empty d shell of Cs isn't projected on, so the other atoms' shares take in part of that weight.", "The d shell of Tm is wide enough to take in part of the neighbours' states, so its weight in the filled states can be too high.", "These states are calculated without spin–orbit coupling, which would split Cs 5p.", "The remaining notes are on the crystal's structure and ground state.", "Tm is calculated as trivalent, with its 4f electrons held in the core, so their moment and levels are left out. Its PAW file is pslibrary's, regenerated with an added f projector that was set by agreement with VASP.", "The gap in r²SCAN is usually too narrow, but the 4f levels that are left out, above all Pr's and Tb's, can really lie inside a wide gap, and make the real one narrower still."], "caution": "Some of these results are doubtful; see the notes after them.", "values": {"filled_shells": {"Cs 5p": {"electrons_per_atom": 6.0, "centre_eV": -5.08, "lower_mark_eV": -5.2, "upper_mark_eV": -3.8}, "Tm 5d": {"electrons_per_atom": 1.1, "centre_eV": -3.31, "lower_mark_eV": -5.7, "upper_mark_eV": -1.0}, "H 1s": {"electrons_per_atom": 0.4, "centre_eV": -6.11, "lower_mark_eV": -7.2, "upper_mark_eV": -3.4}, "P 3p": {"electrons_per_atom": 1.1, "centre_eV": -5.41, "lower_mark_eV": -9.7, "upper_mark_eV": -1.6}, "O 2p": {"electrons_per_atom": 5.0, "centre_eV": -2.68, "lower_mark_eV": -6.9, "upper_mark_eV": -0.3}}, "shares_within_0.3_eV_of_the_valence_band_top_percent": {"O 2p": 97, "the rest": 2}, "shares_within_0.3_eV_of_the_conduction_band_bottom_percent": {"H 1s": 17, "O 2p": 4, "Tm 5d": 1, "P 3p": 1, "the rest": 77}, "shares_of_the_highest_filled_state_percent": {"O 2p": 98, "the rest": 1}, "shares_of_the_lowest_empty_state_percent": {"H 1s": 17, "O 2p": 3, "Tm 5d": 1, "the rest": 80}}, "structure": {"cell": {"a": 8.628, "b": 12.183, "c": 15.051, "beta": 90.94}, "sites": [["Cs", "4e", 0, 0.0415, 0.25], ["Tm", "4e", 0, 0.3947, 0.25], ["H", "8f", 0.0501, 0.2271, 0.1059], ["H", "8f", 0.0276, 0.1962, 0.6066], ["H", "8f", 0.0959, 0.1312, 0.948], ["H", "8f", 0.1308, 0.2495, 0.3916], ["H", "8f", 0.1944, 0.186, 0.8172], ["H", "8f", 0.2188, 0.2414, 0.7222], ["P", "8f", 0.1237, 0.4119, 0.5859], ["P", "8f", 0.2066, 0.4637, 0.9255], ["O", "8f", 0.0298, 0.2739, 0.369], ["O", "8f", 0.05, 0.4012, 0.9527], ["O", "8f", 0.0567, 0.1435, 0.8874], ["O", "8f", 0.1354, 0.497, 0.1517], ["O", "8f", 0.161, 0.1122, 0.0608], ["O", "8f", 0.1755, 0.3001, 0.614], ["O", "8f", 0.1836, 0.4833, 0.3371], ["O", "8f", 0.219, 0.4407, 0.4993], ["O", "8f", 0.2277, 0.2927, 0.2275]], "relaxed_in": "r²SCAN", "starting_structure": "a measured one from the Crystallography Open Database"}, "ground_state": {"method": "r²SCAN", "program": "our DFT code", "energy_above_hull_meV_per_atom": 29, "magnetic_order_without_4f_moments": "none"}, "notes_on_the_results": {"notes": ["The highest energy at which Cs 5p holds most of the states is −5.05 eV, with no empty range between that and the next filled states.", "The rest of the states lies in shells that aren't named, such as most elements' outer s, or in no orbital, as between the atoms. At the conduction-band bottom it is so large that the named shells are a poor description. Most metals' empty p shells aren't projected on, so their neighbours' counts and shares take in part of that weight."]}, "run_times": {"this_property": ["Our DFT code, r²SCAN single point with density of states (72 atoms, 48 k-points, 256-point k-mesh for the density of states): 6.6 min on 16 vCPUs (Intel Xeon)."]}}